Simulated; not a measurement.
{"formula": "Zr2Pd3Cu", "space_group": "P4mm", "property": "relaxed structure and formation energy", "method": {"name": "r²SCAN", "program": "dft", "known_error": "On alloys and other crystals with few anions or none in our tests, it missed measured formation enthalpies by 0.05 eV per atom and volumes by 1.5% on average. Its competing phases and elements may have used any of our builds. Put on one zero, their energies agreed within 0.13 meV per atom in nine of ten, but about one magnetic run in fifty ended in another state."}, "notes": ["A learned potential took the relaxation's first steps, and DFT finished it. No distortion of lower symmetry was looked for, except any that an order of spins or orbitals brings, so the crystal may be unstable against one.", "The hull is built from a list of measured and predicted phases of these elements, in the same method. Most of those were relaxed by a learned potential and then loosely by DFT, which in a few left the potential's cell as it was.", "In our tests the cohesive energies of 22 transition metals missed by 0.4 eV per atom on average, and a compound carries its elements' errors in proportion.", "The states at the Fermi level are averaged over about 0.1 eV.", "A label such as Zr1 counts that element's sites, in the structure's order.", "The formation energy is relative to ω-Zr (lower in r²SCAN than its usual form), fcc Pd (ferromagnetic in r²SCAN, unlike the real metal; the moments lower that metal by about 10 meV per Pd atom) and fcc Cu.", "Our list of phases has no other structure of this formula, so none was compared."], "values": {"formation_energy_eV_per_atom": -0.668, "energy_above_hull_meV_per_atom": 0, "cohesive_energy_eV_per_atom": 5.26, "band_gap_eV": 0.0, "states_at_fermi_level_per_eV_per_atom": 0.3, "unenhanced_sommerfeld_coefficient_mJ_per_K2_per_mol_of_atoms": 0.71, "density_g_per_cm3": 9.34, "volume_Å3_per_atom": 16.75, "magnetic_order": "none", "dimensions_of_bonding": 3, "is_polar": true, "nearest_neighbours_Å": {"Pd–Cu": 2.75, "Zr–Pd": 2.75}, "neighbours": {"Zr1": "6 Pd (5 at 2.75 and 1 at 2.89 Å), 4 Cu at 2.83 Å and 4 Zr at 3.43 Å", "Zr2": "9 Pd (4 at 2.79, 4 at 2.86 and 1 at 2.96 Å), 1 Cu at 2.81 Å and 4 Zr at 3.43 Å", "Pd1": "5 Zr (1 at 2.75 and 4 at 2.86 Å), 4 Cu at 2.76 Å and 1 Pd at 2.88 Å", "Pd2": "5 Zr (4 at 2.79 and 1 at 2.89 Å) and 5 Pd (1 at 2.88 and 4 at 2.90 Å)", "Pd3": "1 Cu at 2.75 Å, 5 Zr (4 at 2.75 and 1 at 2.96 Å) and 4 Pd at 2.90 Å", "Cu": "5 Pd (1 at 2.75 and 4 at 2.76 Å) and 5 Zr (1 at 2.81 and 4 at 2.83 Å)"}, "shortest_distances_of_other_pairs_Å": {"Cu–Cu": 3.43}, "lowest_mixture_of_other_formulas": [{"formula": "Zr7Pd10", "space_group": "Cmce", "share_of_atoms": 0.644, "formation_energy_eV_per_atom": -0.75, "structure_is_by_analogy": true}, {"formula": "ZrPdCu4", "space_group": "F-43m", "share_of_atoms": 0.25, "formation_energy_eV_per_atom": -0.342, "structure_is_from": "OQMD"}, {"formula": "ZrPd3", "space_group": "P6_3/mmc", "share_of_atoms": 0.106, "formation_energy_eV_per_atom": -0.847, "structure_is_from": "the Materials Project"}], "energy_above_that_mixture_meV_per_atom": -9}, "structure": {"cell": {"a": 3.435, "c": 8.52}, "sites": [["Zr", "1a", 0, 0, 0], ["Zr", "1b", 0.5, 0.5, 0.4996], ["Pd", "1a", 0, 0, 0.3227], ["Pd", "1a", 0, 0, 0.6605], ["Pd", "1b", 0.5, 0.5, 0.8474], ["Cu", "1b", 0.5, 0.5, 0.17]], "relaxed_in": "r²SCAN", "before_relaxation": {"source": "a calculated one from the Open Quantum Materials Database", "space_group": "P4mm", "cell": {"a": 3.46, "c": 8.56}, "sites": [["Zr", "1a", 0, 0, 0], ["Zr", "1b", 0.5, 0.5, 0.5001], ["Pd", "1a", 0, 0, 0.3237], ["Pd", "1a", 0, 0, 0.6613], ["Pd", "1b", 0.5, 0.5, 0.8473], ["Cu", "1b", 0.5, 0.5, 0.1701]]}}, "notes_on_the_results": {"notes": ["The relaxed crystal is itself among the listed phases, one from OQMD.", "No lower state came from starting with parallel spins."]}, "run_times": {"relaxation_and_ground_state": ["The learned potential PET-MAD, first guess at the structure, which DFT may not use (6 atoms): 12 s on 4 vCPUs (Intel Xeon).", "r²SCAN single point, 5 runs (6 atoms): from 4 s (294 k-points, light settings) to 14 s (784 k-points) on 4 vCPUs (Intel Xeon), summing to 50 s.", "r²SCAN relaxation (6 atoms, 384 k-points, 5 steps): 14 s on 4 vCPUs (AMD EPYC 9R14).", "r²SCAN single point with band energies (6 atoms, 432 k-points, bands at 205 k-points): 16 s on 4 vCPUs (Intel Xeon 6975P-C).", "Together these used 6.1 vCPU-minutes."]}}